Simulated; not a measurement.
{"film": "amorphous In–Ga–Zn oxide (In:Ga:Zn = 1:4:1)", "defect": "one added H", "method": "Plane-wave PAW DFT in VASP 6.6.1, with the potentials In_d, Ga_d_GW, Zn, O and H, at 450 eV, in a periodic amorphous cell of about 72 metal atoms, made self-consistent at the one k-point (¼, ¼, ¼). Each run begins with a rough one in PBEsol, which in a charged cell gives a BRMIX warning, as it starts from neutral atoms. Every run is a single point at a structure that r²SCAN relaxed in our DFT code, in a cell that a learned potential had quenched. A defect's structure is a minimum from a search about one site. It needn't be the lowest there, nor its charge the stable one. The cell has one defect for about 100 O, and a uniform background cancels any charge. Its O are matched to the perfect film's by the least movement, which also names any vacant site, and a distance from the defect is from the nearest of that site and its H. r²SCAN and LAK are meta-GGAs, and HSE06 is a screened hybrid. A quadrupole coupling, as NMR sees it, is C_Q = eQV_zz/h, where V_zz is the largest principal value in size of the electric field gradient at the nucleus, with the atoms at rest and no spin. η is that tensor's asymmetry, from 0 to 1, and near 1 the sign of C_Q means little. Q is 2.85783 for ²H, −25.58 for ¹⁷O, 772 for ¹¹⁵In, 107 for ⁷¹Ga and 122 for ⁶⁷Zn, in mb (Pyykkö, Mol. Phys. 116, 1328, 2018), the last good to 8%. The cores are frozen, so their polarisation is left out. The atoms described are any H, any hydroxyl's O, the nearest metal to any H on metal and, where electrons are trapped, the nearby metal or pair of metals whose spheres gain most s electrons in r²SCAN. Beside an H, those must also match the metals that hold the electrons in our DFT code. If that leaves no O or no metal, the most changed one is added, which is that within 4 Å whose 1s level the defect moves most, up or down. In, Ga and Zn count as bonded to O within 2.65, 2.35 and 2.5 Å, and to H within 2.45, 2.2 and 2.25, and H to O within 1.3.", "film's_making": "The film is modelled by 8 cubic, periodic and stoichiometric cells of 174 atoms, with no surface and no hydrogen of their own. A learned potential cooled each from a melt, at 10 K/ps from 1,900 to 700 K, at no pressure. r²SCAN relaxed the cells to zero pressure, though a cube keeps a shear stress of about 1 GPa, and aged them: it put a vacancy (neutral, and +2) or a proton at each O, or a hydride beside each metal atom, relaxed, undid that and relaxed again, and kept any form that was over 0.04 eV lower with no O–O or metal–metal bond. A wider search can still find lower ones. A sputtered or ALD film isn't made so, and its structure may differ.", "known_errors": "Against PySCF's r²SCAN with all electrons in 11 small molecules, the gradients at In, Ga and Zn were on average 10 to 12% too small with the usual potentials, and 2 to 4% with semicore ones, which free the next s and p shells. With either they were about 4% too small at O, and 3% too large at H. In four cells of amorphous InGaZnO₄, semicore potentials raised In's by 10%, Ga's by 9% and Zn's by 4%. No value here is corrected for that. In five defects' cells with the usual potentials, a cutoff of 600 eV or four k-points moved an element's in r²SCAN by under 1% on average. No larger cell was tried, and no second code has repeated a film.", "lab_check": "Against seven measured couplings of Zn, Ga and O in crystalline oxides and hydroxides, r²SCAN's median miss was 20%, which misses our bar of 15%, LAK's 20% and HSE06's 18%. r²SCAN's were 20 to 26% too small at three Ga, 43% at the one Zn, and up to 17% too large at three O. With semicore potentials, which we tried afterwards, its median miss was 18%. We found none at In or H, or in a film.", "series": "Quadrupole couplings: added H atoms in amorphous In–Ga–Zn oxide (In:Ga:Zn = 1:4:1)", "cell": {"name": "cell 8, site 91", "atoms_with_no_defect": "In12 Ga48 Zn12 O102", "side_Å": 12.8, "film's_density_g/cm³": 5.53}, "charge": "−1", "hydrogen_is": "a hydroxyl", "atoms_within_4_Å_of_the_defect_or_described_below,_by_their_numbers_in_this_cell,_xyz_in_Å": "H 174: 0.00 0.00 0.00; O 166: -0.16 -0.95 0.12; O 141: 1.15 1.53 -0.61; Ga 15: 1.63 0.31 -1.90; O 74: -0.01 -0.37 -2.63; In 6: -0.86 -1.98 -1.58; In 2: -0.75 -1.61 2.11; O 146: -1.22 2.53 0.92; O 129: 2.53 -1.15 -1.24; In 0: -0.22 3.03 -1.03; Ga 40: -0.45 1.97 2.53; O 108: 1.68 -1.24 2.50; Zn 68: 2.30 2.24 0.81; O 153: 1.35 1.76 2.47; O 84: -1.02 0.38 3.16; O 91: -1.81 2.08 -1.96; In 3: 3.25 -1.28 0.80; O 135: -3.66 0.50 0.62; Zn 63: -1.68 0.68 -3.32; Ga 14: -3.33 -1.09 1.60; O 143: 3.58 0.75 1.21; O 75: 0.02 -3.53 1.57; Ga 57: -3.00 2.18 1.07; O 107: 0.42 -3.57 -1.47; Ga 16: 1.94 0.32 3.47", "about_this_form": ["Its H is bonded as at charge +1, and metals nearby trap the two further electrons. Except in Ga-rich films with no In, such forms nearly always lie over their site's form at +1 in HSE06, even with the Fermi level at the conduction edge."], "nuclei": [{"nucleus": "²H of atom 174", "is": "a hydroxyl's H", "neighbours_(and_how_many_O_each_metal_has)": "nearest O at 0.974 and 2.01 Å; its O has In at 2.11 Å (5 O), In at 2.17 Å (5 O)", "C_Q_MHz": {"r²SCAN": 0.268, "LAK": 0.268, "HSE06": 0.27}, "η": {"r²SCAN": 0.09, "LAK": 0.09, "HSE06": 0.09}}, {"nucleus": "¹⁷O of atom 166", "is": "a hydroxyl's O", "neighbours_(and_how_many_O_each_metal_has)": "In at 2.11 Å (5 O), In at 2.17 Å (5 O); H at 0.974 Å", "from_the_defect_Å": 0.97, "in_the_perfect_film": "Ga at 1.86 Å (4 O), In at 2.09 Å (5 O), In at 2.10 Å (4 O)", "moved_from_there_Å": 1.67, "in_the_perfect_film_in_r²SCAN": {"C_Q_MHz": 6.55, "η": 0.57}, "C_Q_MHz": {"r²SCAN": 6.65, "LAK": -6.81, "HSE06": 6.87}, "η": {"r²SCAN": 0.99, "LAK": 0.9, "HSE06": 0.95}}, {"nucleus": "⁷¹Ga of atom 14", "is": "a metal with a share of the trapped electrons", "neighbours": "O at 1.90, 1.91 and 1.93 Å; nearest metal In at 2.68 Å", "from_the_defect_Å": 3.85, "in_the_perfect_film": "O at 1.82, 1.86, 1.86 and 1.88 Å; nearest metal Ga at 3.11 Å", "moved_from_there_Å": 0.33, "s_electrons_gained_in_r²SCAN": 0.14, "in_the_perfect_film_in_r²SCAN": {"C_Q_MHz": 11.4, "η": 0.81}, "C_Q_MHz": {"r²SCAN": -20.0, "LAK": -21.9, "HSE06": -21.1}, "η": {"r²SCAN": 0.27, "LAK": 0.25, "HSE06": 0.27}}, {"nucleus": "¹¹⁵In of atom 2", "is": "a metal with a share of the trapped electrons", "neighbours": "O at 2.14, 2.17, 2.20, 2.27 and 2.49 Å; nearest metal Ga at 2.68 Å", "from_the_defect_Å": 2.75, "in_the_perfect_film": "O at 2.09, 2.09, 2.10, 2.12 and 2.16 Å; nearest metal Ga at 3.08 Å", "moved_from_there_Å": 0.47, "s_electrons_gained_in_r²SCAN": 0.06, "in_the_perfect_film_in_r²SCAN": {"C_Q_MHz": 120, "η": 0.62}, "C_Q_MHz": {"r²SCAN": 134, "LAK": 133, "HSE06": 141}, "η": {"r²SCAN": 0.66, "LAK": 0.71, "HSE06": 0.69}}], "other_atoms_within_4_Å": {"columns": "the atom (and its neighbours), its distance from the defect in Å, C_Q in MHz in the perfect film in r²SCAN, the same here in r²SCAN, LAK and HSE06, and η here in r²SCAN", "rows": ["O 141 (InGaZn) 2.01 5.65 4.54 4.18 4.74 0.56", "Ga 15 (4 O) 2.52 13.0 11.5 11.4 11.8 0.54", "O 74 (InGa2Zn) 2.65 3.83 -3.24 -3.11 -3.35 0.40", "In 6 (5 O, was 4 O) 2.67 221 -147 -145 -153 0.96", "O 146 (InGa2) 2.96 5.60 5.49 5.11 5.73 0.05", "O 129 (InGa2) 3.04 5.29 5.81 5.42 6.03 0.33", "In 0 (6 O) 3.21 -182 217 216 228 0.58", "Ga 40 (4 O) 3.24 25.4 22.3 22.2 23.2 0.42", "O 108 (In2GaZn) 3.26 2.04 -3.04 -2.95 -3.15 0.58", "Zn 68 (5 O) 3.32 -19.8 -12.8 -13.2 -13.2 0.53", "O 153 (Ga2Zn) 3.32 3.88 3.84 3.57 4.05 0.59", "O 84 (InGa2) 3.34 5.50 4.95 4.70 5.10 0.90", "O 91 (InGaZn) 3.38 4.83 4.79 4.46 4.96 0.35", "In 3 (6 O) 3.59 -121 -181 -181 -190 0.62", "O 135 (Ga3) 3.74 4.83 5.06 4.73 5.19 0.50", "Zn 63 (5 O) 3.78 -28.6 -29.1 -29.5 -30.0 0.42", "O 143 (InGaZn, was InGa2Zn) 3.85 -3.66 4.81 4.50 4.98 0.96", "O 75 (InGaZn) 3.86 5.22 5.08 4.72 5.27 0.46", "Ga 57 (4 O) 3.86 16.6 13.8 13.9 14.5 0.66", "O 107 (InGa2) 3.88 5.01 4.78 4.45 4.99 0.41", "Ga 16 (4 O, was 6 O) 3.99 26.1 25.2 25.3 26.0 0.85"]}, "run_times": ["r²SCAN ground state, with core levels and field gradients, in VASP, 2 runs (174 to 175 atoms): 696 to 799 s each on 16 vCPUs (AMD EPYC, Intel Xeon).", "LAK ground state, with core levels and field gradients, in VASP (175 atoms): 883 s on 16 vCPUs (AMD EPYC).", "HSE06 ground state, with core levels and field gradients, in VASP (175 atoms): 2,800 s on 16 vCPUs (Intel Xeon)."]}